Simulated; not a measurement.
{"subject": "a clean grain boundary", "material": "Rh (fcc)", "boundary": "Σ9 (5 5 11)/(1 1 13)[1-10] asymmetric tilt boundary", "method": "Plane-wave PAW DFT in our DFT code, at 0 K, without vibrations or spin–orbit coupling. The cell is a periodic bicrystal of 99 atoms, with two equivalent boundaries about 15 Å apart. r²SCAN relaxed its atoms (to 0.01 eV/Å, from a shaken start in place of the program's test for saddles) and its third vector, with the other two held at r²SCAN's bulk lattice. The boundary's energy is the bicrystal's excess over the perfect crystal, on the same k-points in the plane. The work of separation is the energy to part one boundary into two faces in the same repeat, so it has no plastic work and no larger reconstruction. The faces are as the cut leaves them, and may keep part of the boundary. r²SCAN relaxed the faces on a coarser mesh, and their energy is on the bicrystal's. The values in PBEsol and RPBE are single points on r²SCAN's structures, scaled evenly to each method's own bulk volume. The bicrystal's mesh has 72 k-points, a Gaussian smearing of 0.15 eV is extrapolated to none, and the smooth cutoff's middle is 450 eV in r²SCAN, 450 eV in PBEsol and 450 eV in RPBE. The search for lower electronic states was on for these energies.", "search": "Potentials only proposed the structures. 5,356 trials, many with annealing, varied the grains' slide and the boundary's number of atoms, in repeats of up to 2 coincidence cells. Most ran on the learned potential NEP89, and the learned potential PET-MAD ranked the best. The first two searches, which were independent, ended on the same energy. r²SCAN relaxed 3 candidates, and this is the lowest that ended soundly, or the simplest within 0.003 J/m² plus 0.7% of it. The cut is the weakest that the potential found among 69 flat and wavy ones, with the two weakest compared in r²SCAN.", "lab_check": "This sort missed its lab check, of clean boundaries in metals. The median of three of our higher-energy boundaries stood for a polycrystal. The energies were measured hot, and ours are at 0 K. Works of separation are unchecked.", "our_tests": "These are of samples from all our crystals. Of 62 boundaries searched again, about three times as long and from other seeds, 4 fell by 3 to 5% in energy and no other by over 1%. In 30, grains 1.7 times as thick changed the energy by 1.3% on average (at most 6.5%), and the excess volume by 0.03 Å (10% of its mean). Relaxing 13 again, with no symmetry and the program's own tolerances and test for saddles, left 12 within 0.5%, while one grain of the other transformed. On six, VASP's r²SCAN was within 3% of our DFT code's in the work of separation, and in the energy within 4%, or 0.003 J/m² for a twin of 0.02.", "doubts": ["Some of these results are doubtful; see the notes after them."], "geometry": {"disorientation_deg": 38.9, "lower_grain's_directions": {"x": "[1-10]", "y": "[11 11 -10]"}, "r²SCAN_lattice_constants_A": [3.801, 3.801, 3.801], "in_series": ["the misorientation of the (114) twin, on other planes through [1-10], at 13.3° (the plane's inclination to (114))"]}, "boundary_energy_J_m2": {"r²SCAN": 1.195, "PBEsol": 1.295, "RPBE": 1.065}, "work_of_separation_J_m2": {"r²SCAN": 4.22, "PBEsol": 4.57, "RPBE": 3.34}, "agreement": "The methods agree on the sign of the boundary's energy, and span 19% of r²SCAN's value. The methods agree on the sign of the work of separation, and span 29% of r²SCAN's value.", "r²SCAN_plain_faces": {"about": "r²SCAN relaxed the perfect crystal's slab, 14 Å thick or more and in its smallest repeat, at the flat cut on this plane that the potential found weakest. Where the grains' planes differ, it's the mean of their two slabs. The work to those faces is the work of that cleaving less the boundary's energy.", "work_of_cleaving_the_perfect_crystal_J_m2": 5.35, "work_of_separation_to_those_faces_J_m2": 4.15}, "r²SCAN_form": {"about": "A bond joins atoms within 3.24 Å. An atom is disturbed if its nearest shells, of twelve or more atoms, lie, as a root mean square, over a tenth of the shortest bond from their places in either grain. A hole's radius is the distance from its middle to the nearest nucleus. Counts are for one boundary.", "excess_volume_A3_per_A2": 0.16, "repeat_in_coincidence_cells": 1, "repeat's_area_A2": 47.2, "the_boundary's_plane_is": "no mirror or glide plane", "disturbed_atoms_per_nm2": 40.2, "net_bonds_missing_per_nm2": 10.6, "bonds_cut_in_separation_per_nm2": 48.7, "shortest_distances_A": {"bicrystal": {"Rh–Rh": 2.48}, "bulk": {"Rh–Rh": 2.69}}, "roomiest_hole's_radius_A": {"bicrystal": 2.1, "bulk": 1.9}}, "r²SCAN_sites": {"about": "The 12 most disturbed of the boundary's unlike sites, and then the bulk's.", "columns": ["element", "height_over_the_boundary_A", "in_each_repeat", "bonds", "shortest_bond_A", "mean_bond_A", "voronoi_volume_A3", "bader_charge_e"], "rows": [["Rh", 0.22, 1, 11, 2.63, 2.73, 15.2, 0.02], ["Rh", 0.12, 1, 11, 2.52, 2.66, 13.7, 0.0], ["Rh", -0.81, 1, 12, 2.67, 2.72, 14.4, -0.01], ["Rh", -1.31, 1, 11, 2.59, 2.66, 13.9, -0.02], ["Rh", -0.45, 1, 12, 2.65, 2.75, 14.8, 0.0], ["Rh", 0.99, 1, 12, 2.59, 2.71, 14.0, -0.01], ["Rh", -1.51, 1, 12, 2.59, 2.68, 13.6, -0.02], ["Rh", 0.73, 1, 11, 2.58, 2.64, 13.7, -0.03], ["Rh", -1.62, 1, 12, 2.68, 2.71, 14.1, 0.0], ["Rh", 0.3, 1, 11, 2.52, 2.66, 13.9, 0.0], ["Rh", 2.94, 1, 11, 2.48, 2.66, 14.0, 0.0], ["Rh", 2.75, 1, 11, 2.48, 2.64, 13.7, 0.0], ["Rh", "bulk", null, 12, 2.69, 2.69, 13.7, 0.0]]}, "r²SCAN_other_forms": [{"repeat_in_coincidence_cells": 1, "boundary_energy_J_m2": 1.238, "excess_volume_A3_per_A2": 0.19}, {"repeat_in_coincidence_cells": 1, "boundary_energy_J_m2": 1.275, "excess_volume_A3_per_A2": 0.23}], "r²SCAN_structure": {"about": "The relaxed bicrystal, in Cartesian Å. One boundary lies at z = 14.55, and the other at about -1.", "cell": [[2.687, 0.0, 0.0], [1.344, 17.571, 0.0], [0.0, 7.481, 29.092]], "atoms": ["Rh 3.36 16.06 0.47", "Rh 3.36 9.68 0.67", "Rh 0.67 3.02 0.78", "Rh 2.02 13.94 1.35", "Rh 2.02 7.46 1.50", "Rh 2.02 0.86 1.61", "Rh 3.36 11.85 2.08", "Rh 0.67 5.30 2.29", "Rh 2.02 16.30 2.70", "Rh 2.02 9.71 2.98", "Rh 2.02 3.13 3.13", "Rh 3.36 14.13 3.61", "Rh 0.67 7.54 3.80", "Rh 2.02 18.55 4.02", "Rh 2.02 11.97 4.42", "Rh 2.02 5.38 4.63", "Rh 3.36 16.40 5.02", "Rh 0.67 9.81 5.28", "Rh 0.67 3.23 5.47", "Rh 2.02 14.24 5.91", "Rh 2.02 7.64 6.11", "Rh 3.36 18.65 6.36", "Rh 3.36 12.08 6.74", "Rh 0.67 5.49 6.96", "Rh 2.02 16.49 7.35", "Rh 2.02 9.93 7.60", "Rh 2.02 3.33 7.80", "Rh 3.36 14.34 8.24", "Rh 0.67 7.76 8.42", "Rh 2.02 18.75 8.69", "Rh 2.02 12.19 9.07", "Rh 2.02 5.60 9.28", "Rh 3.36 16.59 9.68", "Rh 0.67 10.03 9.90", "Rh 0.67 3.44 10.10", "Rh 2.02 14.44 10.58", "Rh 2.02 7.86 10.72", "Rh 3.36 18.85 11.01", "Rh 3.36 12.27 11.42", "Rh 0.67 5.72 11.63", "Rh 2.02 16.71 12.09", "Rh 2.02 10.11 12.20", "Rh 2.02 3.63 12.35", "Rh 3.36 14.55 12.92", "Rh 0.67 7.89 13.03", "Rh 2.02 19.09 13.24", "Rh 2.02 12.29 13.74", "Rh 2.02 5.82 14.09", "Rh 2.02 9.41 14.66", "Rh 2.02 16.01 14.76", "Rh 3.36 20.85 14.85", "Rh 3.36 18.22 15.27", "Rh 3.36 13.80 15.53", "Rh 0.67 11.22 15.79", "Rh 0.67 7.57 15.88", "Rh 0.67 5.02 16.34", "Rh 2.02 19.95 16.88", "Rh 2.02 17.36 17.30", "Rh 2.02 14.89 17.48", "Rh 2.02 9.44 17.52", "Rh 2.02 12.32 17.68", "Rh 2.02 6.69 18.01", "Rh 3.36 21.60 18.48", "Rh 3.36 18.94 18.96", "Rh 3.36 16.32 19.32", "Rh 0.67 10.99 19.48", "Rh 0.67 13.72 19.48", "Rh 0.67 8.32 19.66", "Rh 0.67 5.62 20.11", "Rh 2.02 20.52 20.58", "Rh 2.02 17.85 21.05", "Rh 2.02 15.21 21.34", "Rh 2.02 12.53 21.40", "Rh 2.02 9.85 21.46", "Rh 2.02 7.20 21.74", "Rh 3.36 22.11 22.22", "Rh 3.36 19.43 22.69", "Rh 3.36 16.73 23.14", "Rh 0.67 14.07 23.31", "Rh 0.67 11.33 23.31", "Rh 0.67 8.73 23.48", "Rh 2.02 23.69 23.84", "Rh 2.02 21.03 24.32", "Rh 2.02 18.37 24.78", "Rh 2.02 12.73 25.12", "Rh 2.02 15.61 25.28", "Rh 2.02 10.16 25.31", "Rh 2.02 7.69 25.50", "Rh 3.36 22.68 25.91", "Rh 3.36 20.03 26.45", "Rh 3.36 17.49 26.91", "Rh 0.67 13.83 27.01", "Rh 0.67 11.25 27.26", "Rh 2.02 24.41 27.52", "Rh 2.02 21.77 27.95", "Rh 2.02 9.04 28.03", "Rh 2.02 15.64 28.13", "Rh 2.02 19.23 28.70", "Rh 2.02 12.76 29.06"]}, "notes_on_the_results": {"doubts": ["The grains are distorted even in their middles (an atom's neighbours lie up to 0.16 Å from their places), so the two boundaries interact. ", "Its other forms may differ from it only in their grains' thickness.", "In r²SCAN the cleaved cell is spin-polarised."]}, "run_times": ["search for the boundary's low forms, on the learned potential NEP89 (in LAMMPS) and the learned potential PET-MAD, 4 runs: 1,042 to 1,522 s each on 16 vCPUs (AMD EPYC, Intel Xeon).", "r²SCAN relaxation of the bulk, in our DFT code (1 atoms): 15 s on 16 vCPUs (AMD EPYC).", "r²SCAN relaxation of one form of the boundary, with single points of it and of the perfect crystal, in our DFT code, 3 runs (98 to 99 atoms): 401 to 494 s each on 16 vCPUs (AMD EPYC).", "r²SCAN single points of the bicrystal and the perfect crystal, in our DFT code (99 atoms): 6,037 s on 16 vCPUs (AMD EPYC).", "search for the weakest cut, on the learned potential PET-MAD (99 atoms): 113 s on 16 vCPUs (AMD EPYC).", "r²SCAN relaxation and single point of the cleaved cell, in our DFT code, 3 runs (49 to 99 atoms): 69 to 525 s each on one H100.", "r²SCAN relaxation and single point of the cleaved cell, in our DFT code (99 atoms): 8,077 s on 32 vCPUs (Intel Xeon).", "PBEsol relaxation of the bulk, in our DFT code (1 atoms): 12 s on 16 vCPUs (AMD EPYC).", "PBEsol single points of the bicrystal and the perfect crystal, in our DFT code (99 atoms): 56 s on one H100.", "PBEsol single point of the cleaved cell, in our DFT code (99 atoms): 51 s on one H100.", "RPBE relaxation of the bulk, in our DFT code (1 atoms): 13 s on 16 vCPUs (AMD EPYC).", "RPBE single points of the bicrystal and the perfect crystal, in our DFT code (99 atoms): 62 s on one H100.", "RPBE single point of the cleaved cell, in our DFT code (99 atoms): 54 s on one H100.", "r²SCAN single points of the bicrystal and the perfect crystal, in our DFT code, 2 runs (98 atoms): 129 to 147 s each on one H100.", "search for the perfect crystal's weakest flat cut, on the learned potential PET-MAD (49 atoms): 41 s on 8 vCPUs (AMD EPYC)."]}